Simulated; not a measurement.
{"formula": "C15H24Cl2FeN24O8", "space_group": "R3", "property": "spin–orbit splittings at the band edges", "method": {"name": "r²SCAN with spin–orbit coupling", "program": "dft", "known_error": "In our tests on 11 semiconductors with no atom heavier than tellurium, r²SCAN's split-off energies were typically 5% under the measured ones (in Carrier and Wei, arXiv:cond-mat/0403409), while its gaps are usually too narrow, and its spin splittings have had only one test against measurement (Sakano et al., arXiv:1205.3005)."}, "notes": ["The bands, and so the gap, were made self-consistent with spin–orbit coupling, with no atom moved.", "Coordinates of k are in the reciprocal axes of the conventional cell.", "The remaining notes are on the crystal's structure and ground state.", "The gap in r²SCAN+rVV10 is typically 20 to 30% too narrow, by our tests."], "caution": "The crystal's structure or ground state is in some doubt; see the notes after the results.", "structure": {"cell": {"a": 11.263, "c": 19.298}, "sites": [["Fe", "3a", 0, 0, 0.0047], ["C", "9b", 0.0405, 0.7534, 0.4824], ["C", "9b", 0.0531, 0.5412, 0.6085], ["C", "9b", 0.1395, 0.3631, 0.2019], ["C", "9b", 0.1336, 0.3836, 0.731], ["C", "9b", 0.1946, 0.1426, 0.51], ["O", "3a", 0, 0, 0.2542], ["O", "3a", 0, 0, 0.7781], ["O", "9b", 0.0307, 0.1341, 0.3547], ["O", "9b", 0.1312, 0.1089, 0.6776], ["N", "9b", 0.0014, 0.3775, 0.4484], ["N", "9b", 0.0172, 0.8658, 0.9474], ["N", "9b", 0.0559, 0.2791, 0.1444], ["N", "9b", 0.0742, 0.6845, 0.5362], ["N", "9b", 0.0812, 0.1898, 0.1148], ["N", "9b", 0.1053, 0.7557, 0.8929], ["N", "9b", 0.1446, 0.0068, 0.0634], ["N", "9b", 0.1932, 0.7411, 0.5678], ["H", "9b", 0.0122, 0.4992, 0.3626], ["H", "9b", 0.01, 0.4495, 0.6394], ["H", "9b", 0.0395, 0.5161, 0.9068], ["H", "9b", 0.0209, 0.6744, 0.1072], ["H", "9b", 0.0326, 0.5292, 0.13], ["H", "9b", 0.0845, 0.4109, 0.2238], ["H", "9b", 0.1364, 0.0725, 0.4681], ["H", "9b", 0.1261, 0.1239, 0.5538], ["Cl", "3a", 0, 0, 0.3286], ["Cl", "3a", 0, 0, 0.7036]], "relaxed_in": "r²SCAN+rVV10", "starting_structure": "a measured one from the Crystallography Open Database"}, "values": {"r²SCAN_gap_without_the_coupling_eV": 2.71, "r²SCAN_gap_with_the_coupling_eV": 2.69, "valence_top_at": "zone-boundary point k = (0.5, 0, 0.5)", "conduction_bottom_at": "Γ", "valence_split_off_energy_eV": 0.078, "valence_spin_splitting_meV": 0, "valence_spin_splitting_coefficient_α_eV_Å": "under 0.05", "conduction_spin_splitting_meV": 0, "conduction_spin_splitting_coefficient_α_eV_Å": "under 0.05"}, "ground_state": {"method": "r²SCAN+rVV10", "program": "dft", "energy_above_hull_meV_per_atom": 527, "magnetic_order": "none"}, "notes_on_the_results": {"notes": ["Without the coupling, the valence edge at the zone-boundary point k = (0.5, 0, 0.5) has three levels within 78 meV. With it, the second pair of levels there lies 87 meV lower than the first, and the third 119 meV lower. That fits one threefold level which the crystal field has split, with a split-off energy of 78 meV, though the levels' orbitals weren't examined. The coupling has the reverse of its sign in p orbitals, so papers often give this energy a minus sign.", "Without the coupling, the conduction edge isn't a threefold level that lies clear of the other bands, so it gets no split-off energy.", "Spins at the valence edge: the band's two branches lie within 1 meV of each other. Near the zone-boundary point k = (0.5, 0, 0.5) they have no splitting that is linear in k, or one with a coefficient under 0.05 eV Å.", "Spins at the conduction edge: the band's two branches lie within 1 meV of each other. Near Γ they have no splitting that is linear in k, or one with a coefficient under 0.05 eV Å.", "The remaining notes are on the crystal's structure and ground state.", "Its volume ends 8% smaller than in the measured structure from which it began.", "An atom of Fe has a shortest bond of 1.95 Å, against 2.20 in the starting structure. So it may have ended in a lower spin state than the real crystal's, and then the structure, moments and gap aren't the real one's."]}, "run_times": {"this_property": ["r²SCAN single point, 2 runs (74 atoms): 13 s (3×3×3 k-mesh) and 23 s (4×4×4 k-mesh) on 16 vCPUs (AMD EPYC).", "r²SCAN single point with band energies, 2 runs (74 atoms, 3×3×3 k-mesh): 22 s (bands at 11 k-points) and 36 s (bands at 28 k-points) on 16 vCPUs (AMD EPYC).", "r²SCAN+SOC single point with band energies (74 atoms, 3×3×3 k-mesh, with a search for the band edges over many further k-points): 2.8 min on 16 vCPUs (AMD EPYC).", "Together these used 70 vCPU-minutes."]}}